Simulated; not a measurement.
{"formula": "Li3B5O8(OH)2", "space_group": "P4_12_12", "property": "relaxed structure and formation energy", "method": {"name": "r²SCAN", "program": "dft", "known_error": "On oxides and halides in our tests, it missed measured formation enthalpies by 0.07 eV per atom and volumes by 1% on average. Its competing phases and elements may have used any of our builds. Put on one zero, their energies agreed within 0.13 meV per atom in nine of ten, but about one magnetic run in fifty ended in another state."}, "notes": ["The hull is built from a list of measured and predicted phases of these elements, in the same method. Most of those were relaxed by a learned potential and then loosely by DFT, which in a few left the potential's cell as it was.", "A label such as Li1 counts that element's sites, in the structure's order.", "The formation energy is relative to bcc Li, H₂ molecules, α-rhombohedral B and O₂ molecules.", "Our list of phases has no other structure of this formula, so none was compared.", "The gap in r²SCAN is typically 20 to 30% too narrow, by our tests."], "structure": {"cell": {"a": 6.823, "c": 14.522}, "sites": [["Li", "4a", 0.195, 0.195, 0], ["Li", "8b", 0.1359, 0.8492, 0.843], ["H", "8b", 0.0085, 0.4057, 0.2353], ["B", "4a", 0.9378, 0.9378, 0], ["B", "8b", 0.0069, 0.7468, 0.1434], ["B", "8b", 0.24, 0.2512, 0.7725], ["O", "8b", 0.0387, 0.2665, 0.2382], ["O", "8b", 0.05, 0.3083, 0.7295], ["O", "8b", 0.0951, 0.8547, 0.5197], ["O", "8b", 0.1266, 0.1759, 0.5822], ["O", "8b", 0.1983, 0.7217, 0.1207]], "relaxed_in": "r²SCAN", "before_relaxation": {"source": "a measured one from the Crystallography Open Database", "space_group": "P4_12_12", "cell": {"a": 6.848, "c": 14.564}, "sites": [["Li", "4a", 0.1962, 0.1962, 0], ["Li", "8b", 0.1354, 0.8496, 0.8431], ["H", "8b", 0.015, 0.377, 0.232], ["B", "4a", 0.9375, 0.9375, 0], ["B", "8b", 0.0066, 0.7466, 0.1431], ["B", "8b", 0.2394, 0.2521, 0.7726], ["O", "8b", 0.0397, 0.2663, 0.2379], ["O", "8b", 0.05, 0.3083, 0.7292], ["O", "8b", 0.0954, 0.8551, 0.5196], ["O", "8b", 0.1269, 0.1759, 0.5821], ["O", "8b", 0.1975, 0.7204, 0.1205]]}}, "values": {"formation_energy_eV_per_atom": -2.366, "energy_above_hull_meV_per_atom": 0, "cohesive_energy_eV_per_atom": 5.8, "band_gap_eV": 6.61, "gap_is_direct": false, "least_direct_gap_eV": 6.67, "density_g_per_cm3": 2.33, "volume_Å3_per_atom": 8.45, "magnetic_order": "none", "dimensions_of_bonding": 3, "is_polar": false, "nearest_neighbours_Å": {"H–O": 0.97, "B–O": 1.36, "Li–O": 1.96}, "neighbours": {"Li1": "6 O (2 at 2.02, 2 at 2.03 and 2 at 2.44 Å)", "Li2": "5 O (4 at 1.96 to 2.09 and 1 at 2.39 Å) [1 more O at 2.87 Å]", "H": "1 O at 0.97 Å, facing 1 O at 1.99 Å (O–H···O 179°)", "B1 and B3": "4 O at 1.46 to 1.49 Å", "B2": "3 O (2 at 1.36 and 1 at 1.38 Å)", "O1": "1 H at 0.97 Å, 1 B at 1.47 Å and 2 Li at 1.96 and 2.09 Å", "O2": "2 B at 1.36 and 1.49 Å (124° apart) and 1 Li at 2.44 Å", "O3": "2 B at 1.46 Å (120° apart) and 2 Li at 2.03 Å", "O4": "2 B at 1.38 and 1.49 Å (121° apart) and 2 Li at 2.00 and 2.39 Å", "O5": "2 B at 1.36 and 1.47 Å (117° apart) and 1 Li at 2.02 Å"}, "shortest_distances_of_other_pairs_Å": {"Li–B": 2.48, "Li–Li": 2.7}, "lowest_mixture_of_other_formulas": [{"formula": "Li3B7O12", "space_group": "P-1", "share_of_atoms": 0.55, "formation_energy_eV_per_atom": -2.594, "structure_is_from": "the Materials Project"}, {"formula": "LiB(OH)4", "space_group": "Pbca", "share_of_atoms": 0.25, "formation_energy_eV_per_atom": -1.664, "structure_is_from": "the Materials Project"}, {"formula": "LiBO2", "space_group": "I-42d", "share_of_atoms": 0.2, "formation_energy_eV_per_atom": -2.562, "structure_is_from": "the Materials Project"}], "energy_above_that_mixture_meV_per_atom": -11}, "measured": ["Measured at an unlisted temperature: a = 6.848 Å and c = 14.564 Å (Doklady Akademii Nauk SSSR 257, 111, 1981; COD 1530755). The relaxed volume is 1.0% smaller. In the measured cell, the relaxed fractional coordinates put every atom but H within 0.02 Å of its measured place, and every H within 0.21 Å. A measured place of H is often rough, above all where it was found with X-rays, which hardly see H and put it too near the atom that it is bonded to.", "Measured on Li3B5O8(OH)2 (I): formation enthalpy -4724.1 kJ/mol.", "Measured on Li3B5O8(OH)2 (II): formation enthalpy -4723.8 kJ/mol.", "Measured: volume 8.54 Å³/atom (diffraction)."], "notes_on_the_results": {"notes": ["DFT reaches this structure both by itself and after a learned potential has taken the relaxation's first steps. No distortion of lower symmetry was looked for, except any that an order of spins or orbitals brings, so the crystal may be unstable against one.", "Through its 6 O, Li1 shares edges with 3 B, and corners with 2 Li (Li–O–Li 109°) and 6 B. Through its 5 O, Li2 shares edges with 1 Li and 1 B, and corners with 3 Li (Li–O–Li 109 to 119°) and 6 B. Through its 4 O, B1 shares edges with 3 Li, and corners with 2 Li and 4 B (B–O–B 120 to 121°). Through its 3 O, B2 shares an edge with 1 Li, and corners with 2 Li and 3 B (B–O–B 117 to 124°). Through its 4 O, B3 shares corners with 6 Li and 3 B (B–O–B 117 to 124°).", "The relaxed crystal is itself among the listed phases, one from the Materials Project, and the Materials Project or the COD lists a sample in its space group.", "No moments survive from a start with parallel spins.", "The band gap is indirect, from a point near k = (0.39, 0.39, 0) to Γ. The least direct gap lies at Γ. Here k is in the reciprocal axes of the conventional cell."]}, "run_times": {"relaxation_and_ground_state": ["The learned potential PET-MAD, first guess at the structure, which DFT may not use (80 atoms): 24 s on 4 vCPUs (AMD EPYC).", "r²SCAN single point, 3 runs (80 atoms): from 17 s (16 k-points, spin-polarised) to 20 s (64 k-points) on 16 vCPUs (AMD EPYC), summing to 55 s.", "r²SCAN relaxation, 2 runs (80 atoms): 14 s (8 k-points, 7 steps) and 16 s (16 k-points, 5 steps) on 16 vCPUs (AMD EPYC).", "r²SCAN single point with band energies, 2 runs (80 atoms, 16 k-points): 15 s (bands at 10 k-points) and 24 s (bands at 23 k-points) on 16 vCPUs (AMD EPYC).", "Together these used 35 vCPU-minutes."]}}